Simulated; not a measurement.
{"formula": "Na2Sr7Al6F34", "space_group": "C2/m", "property": "band gap under pressure", "method": {"name": "r²SCAN, from cells of slightly less and more volume with the shape and atoms relaxed, at 0 K", "program": "dft", "known_error": "In our tests of r²SCAN on nine mostly stiff crystals without moments, the gap's dE/d ln V was on average 1.0 eV from the measured one and its dE/dP 7 meV per GPa, though a soft crystal's error per GPa can be many times that."}, "notes": ["The remaining notes are on the crystal's structure and ground state.", "The gap of a halide in r²SCAN is typically 25 to 35% too narrow, by our tests."], "structure": {"cell": {"a": 16.051, "b": 10.803, "c": 7.238, "beta": 101.16}, "sites": [["Na", "2a", 0, 0, 0], ["Na", "2c", 0, 0, 0.5], ["Sr", "2b", 0, 0.5, 0], ["Sr", "4i", 0.2387, 0, 0.8744], ["Sr", "8j", 0.1452, 0.1993, 0.302], ["Al", "4i", 0.3304, 0, 0.4552], ["Al", "8j", 0.1102, 0.2572, 0.7994], ["F", "4i", 0.0767, 0, 0.2807], ["F", "4i", 0.254, 0, 0.2346], ["F", "4i", 0.3966, 0, 0.6847], ["F", "8j", 0, 0.2804, 0.797], ["F", "8j", 0.0944, 0.1486, 0.6092], ["F", "8j", 0.1062, 0.3826, 0.6278], ["F", "8j", 0.1157, 0.1297, 0.9647], ["F", "8j", 0.1311, 0.3678, 0.9954], ["F", "8j", 0.2221, 0.2404, 0.8122], ["F", "8j", 0.2326, 0.383, 0.4583]], "relaxed_in": "r²SCAN", "starting_structure": "a measured one from the Crystallography Open Database"}, "values": {"gap_slope_with_pressure_meV_per_GPa": 86.5, "gap_slope_with_log_volume_eV": -6.36, "least_direct_gap_slope_with_log_volume_eV": -5.98, "hydrostatic_bulk_modulus_GPa": 73.6}, "ground_state": {"method": "r²SCAN", "program": "dft", "energy_above_hull_meV_per_atom": 0, "band_gap_eV": 8.15, "magnetic_order": "none"}, "notes_on_the_results": {"notes": ["With 2% less and more volume (steps of 0.02 in ln V), and the shape and atoms relaxed, the pressure changes by +1.55 and −1.40 GPa, which is a bulk modulus of 73.6 GPa. Each 1% of volume changes a by 0.32%, b by 0.31% and c by 0.36%, and the angles too.", "The r²SCAN gap changes by +127 meV when squeezed and by −127 meV when stretched, so dE/d ln V is −6.36 eV and dE/dP is 86.5 meV per GPa.", "The least direct gap changes by +118 meV when squeezed and by −121 meV when stretched, so its dE/d ln V is −5.98 eV and its dE/dP is 81.3 meV per GPa."]}, "run_times": {"this_property": ["r²SCAN relaxation in a fixed cell, 7 runs (49 atoms, 64 k-points): from 24 s (3 steps) to 2.5 min (5 steps) on 16 vCPUs, summing to 9.7 min.", "r²SCAN single point with band energies, 3 runs (49 atoms, 18 k-points, bands at 36 k-points): 32 to 38 s each on 16 vCPUs (Intel Xeon), summing to 1.7 min.", "Together these used 3.0 vCPU-hours."]}}